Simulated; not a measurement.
{"formula": "Mn6N", "space_group": "C2/m", "property": "magnetic moments under pressure", "method": {"name": "r²SCAN, from cells of slightly less and more volume with the shape and atoms relaxed, at 0 K", "program": "dft", "known_error": "In our tests of r²SCAN on three strongly magnetic metals, the net moment's fall with pressure was within 12% of the measured one in two of them, but three times too small in YFe₂, and in 29 crystals whose d ln m/d ln V was 1 or more, another meta-GGA found no magnetic order in half, and typically differed by a factor of two in the rest."}, "notes": ["r²SCAN can give V, Cr or Mn moments that are too large, or that the real metal lacks, and may then make it far too soft. In one test, on ten metals in which a third or more of the atoms were of those elements and had at least 1 μB, three bulk moduli were 24 to 43% below the measured ones, and the rest within 18%.", "The remaining notes are on the crystal's structure and ground state.", "r²SCAN can give a metal moments that are too large, or that the real one lacks, and can choose the wrong order.", "r²SCAN's large moments on Mn made several metals' volumes over 5% too large in our tests."], "caution": "The crystal's structure or ground state is in some doubt; see the notes after the results.", "structure": {"cell": {"a": 4.735, "b": 8.684, "c": 4.486, "beta": 92.25}, "sites": [["Mn", "4i", 0.3173, 0, 0.7375], ["Mn", "8j", 0.188, 0.1669, 0.2582], ["N", "2a", 0, 0, 0]], "relaxed_in": "r²SCAN", "starting_structure": "a calculated one, made by putting other elements into a structure from the Materials Project or the Crystallography Open Database and relaxing it with the learned potential PET-OMat"}, "values": {"log_moment_slope_with_log_volume": 0.71, "hydrostatic_bulk_modulus_GPa": 85.5}, "ground_state": {"method": "r²SCAN", "program": "dft", "energy_above_hull_meV_per_atom": 6, "magnetic_order": "antiferromagnetic"}, "notes_on_the_results": {"notes": ["With 2% less and more volume (steps of 0.02 in ln V), and the shape and atoms relaxed, in the same magnetic order, the pressure changes by +1.77 and −1.64 GPa, which is a bulk modulus of 85.5 GPa. Each 1% of volume changes a by 0.34%, b by 0.32% and c by 0.34%, and the angles too.", "The integral of the spin density's size, which is 3.34 μB per atom, changes by −1.44% when squeezed and by +1.38% when stretched, so d ln m/d ln V is 0.71.", "The remaining notes are on the crystal's structure and ground state.", "The crystal's relaxation began in space group P-31m with 7 atoms in the primitive cell, and didn't keep that symmetry.", "A non-collinear magnetic order, of which none was calculated, is likely to be lower."]}, "run_times": {"this_property": ["r²SCAN relaxation in a fixed cell, 7 runs (14 atoms, 504 k-points, spin-polarised): from 26 s (1 step) to 59 s (4 steps) on 16 vCPUs (AMD EPYC), summing to 5.5 min."]}}